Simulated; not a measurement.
{"formula": "InGaO3", "space_group": "P6_3/mmc", "property": "relaxed structure and ground state", "method": {"name": "r²SCAN", "program": "VASP 6.6.1", "in_general": "The crystal is relaxed with density functional theory in VASP, a plane-wave PAW code, using r²SCAN, a meta-GGA functional, with spin. DFT starts from a learned potential's guess (PET-MAD or PET-OMat) where that lies near the starting structure, and from the starting structure too where the guess goes far. A few collinear magnetic orders are tried wherever a moment survives, and the relaxation keeps the starting symmetry unless such an order lowers it. All this is at 0 K, for perfectly ordered crystals, without zero-point energy, spin–orbit coupling, a Hubbard U or long-range dispersion forces. VASP gives the energies, forces and stresses, and our own optimiser moves the atoms and the cell, with the stress corrected for the finite cutoff."}, "structure": {"cell": {"a": 3.324, "c": 12.059}, "sites": [["In", "2a", 0, 0, 0], ["Ga", "2c", "1/3", "2/3", 0.25], ["O", "2b", 0, 0, 0.25], ["O", "4f", "1/3", "2/3", 0.0873]], "relaxed_in": "r²SCAN", "starting_structure": "a measured one from the Crystallography Open Database", "before_relaxation": {"space_group": "P6_3/mmc", "cell": {"a": 3.31, "c": 12.039}, "sites": [["In", "2a", 0, 0, 0], ["Ga", "2c", "1/3", "2/3", 0.25], ["O", "2b", 0, 0, 0.25], ["O", "4f", "1/3", "2/3", 0.0861]]}}, "values": {"volume_Å3_per_atom": 11.54, "density_g_per_cm3": 6.69, "formation_energy_eV_per_atom": -1.963, "cohesive_energy_eV_per_atom": 4.69, "band_gap_eV": 2.19, "least_direct_gap_eV": 2.42, "magnetic_order": "none"}, "measured": ["Measured at an unlisted temperature: a = 3.310 Å and c = 12.039 Å (Shannon and Prewitt, Journal of Inorganic and Nuclear Chemistry 30, 1389, 1968; COD 4031807). The relaxed volume is 1.0% larger. In the measured cell, the relaxed fractional coordinates put every atom within 0.02 Å of its measured place."], "notes_on_the_results": {"notes": ["Relaxed InGaO₃: space group P6_3/mmc, 10 atoms in the primitive cell, 11.54 Å³ per atom, 6.69 g/cm³", "Neighbours: In has 6 O at 2.19 Å [InO₆ octahedron, angles 81 to 99°]. Ga has 5 O (3 at 1.92 and 2 at 1.96 Å) [GaO₅ trigonal bipyramid]. O1 has 3 Ga at 1.92 Å. O2 has 1 Ga at 1.96 Å and 3 In at 2.19 Å. The shortest In–In distance is 3.32 Å, Ga–Ga 3.32 Å and In–Ga 3.57 Å.", "Formation energy: −1.963 eV per atom, from tetragonal In (space group I4/mmm), α-Ga (space group Cmce) and O₂ molecules.", "Magnetism: no moments survive from a start with parallel spins.", "Band gap (r²SCAN): 2.19 eV, indirect, from a point near k = (0.25, 0, 0) to Γ. The least direct gap is 2.42 eV, at Γ. Here k is in the reciprocal axes of the conventional cell."]}, "run_times": {"this_calculation": ["VASP, r²SCAN single point, 2 runs (10 atoms): 2.8 min (72 k-points, spin-polarised, light settings) and 4.1 min (243 k-points) on 4 vCPUs.", "The learned potential PET-OMat, finite-difference Hessian to precondition DFT's relaxation (10 atoms): 9 s on 4 vCPUs (Intel Xeon).", "VASP, r²SCAN relaxation (10 atoms, 72 k-points, 2 steps): 6.1 min on 4 vCPUs (Intel Xeon).", "VASP, r²SCAN single point with band energies (10 atoms, 98 k-points, bands at 89 k-points): 10 min on 4 vCPUs (AMD EPYC).", "Together these used 93 vCPU-minutes."]}}